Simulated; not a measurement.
{"formula": "Na2Al2O(BO3)2", "space_group": "P-31c", "property": "electronic permittivity and Born charges", "method": {"name": "HSE06 perturbation theory, with the ions held, on the structure from r²SCAN", "program": "dft", "known_error": "In our tests of HSE06 on 19 crystals without moments, the electronic permittivity was typically 2% from the measured one, and at worst 35% too low."}, "notes": ["The indices and the reflectance, at normal incidence, hold well below the gap and above the vibrations, and the polarisability is by Clausius and Mossotti's relation. A single permittivity is a mean over directions, and the single index and the reflectance follow from the mean electronic permittivity. The principal indices are listed lowest first, and the birefringence is their spread.", "Tensors have x along a and y in the plane of a and b, and a Born tensor is that of the atom at its site's listed position, with a row for each direction of the field. An element's sites are numbered in the structure's order.", "The remaining notes are on the crystal's structure and ground state.", "The gap in r²SCAN is typically 20 to 30% too narrow, by our tests."], "caution": "Some of these results are doubtful; see the notes after them.", "values": {"electronic_permittivity": 2.34, "refractive_index": 1.53, "principal_refractive_indices": [1.477, 1.556, 1.556], "birefringence": 0.079, "reflectance_below_the_gap": 0.044, "electronic_polarisability_Å3_per_formula_unit": 11.3, "electronic_permittivity_tensor": [[2.42, 0, 0], [0, 2.42, 0], [0, 0, 2.18]], "born_charges_e": [{"site": "Na1", "mean": 1.16}, {"site": "Na2", "mean": 1.09, "tensor": [[1.07, -0.03, 0], [0.03, 1.07, 0], [0, 0, 1.13]]}, {"site": "Al", "mean": 2.63, "tensor": [[2.66, 0.22, 0], [-0.22, 2.66, 0], [0, 0, 2.55]]}, {"site": "B", "mean": 2.06, "tensor": [[2.77, 0.22, 0], [-0.22, 2.77, 0], [0, 0, 0.64]]}, {"site": "O1", "mean": -1.73, "tensor": [[-1.38, 0, 0], [0, -1.38, 0], [0, 0, -2.43]]}, {"site": "O2", "mean": -1.65, "tensor": [[-2.03, -0.63, 0.15], [-0.59, -1.87, 0.03], [0.16, 0.04, -1.04]]}]}, "structure": {"cell": {"a": 4.821, "c": 15.237}, "sites": [["Na", "2a", 0, 0, 0.25], ["Na", "2b", 0, 0, 0], ["Al", "4f", "1/3", "2/3", 0.1372], ["B", "4f", "1/3", "2/3", 0.6021], ["O", "2c", "1/3", "2/3", 0.25], ["O", "12i", 0.0394, 0.3923, 0.6022]], "relaxed_in": "r²SCAN", "starting_structure": "a measured one from the Crystallography Open Database"}, "ground_state": {"method": "r²SCAN", "program": "dft", "energy_above_hull_meV_per_atom": 12, "magnetic_order": "none"}, "notes_on_the_results": {"notes": ["The structure's stability wasn't tested in HSE06. In r²SCAN a vibration at Γ is imaginary, at 67i cm⁻¹."]}, "run_times": {"this_property": ["HSE06 single point (26 atoms, 9 k-points): 9 s on 16 vCPUs (AMD EPYC).", "HSE06 DFPT permittivity and Born charges with their ground state (26 atoms, 9 k-points, further k-points of its own for the field's response): 39 s on 16 vCPUs (AMD EPYC).", "Together these used 13 vCPU-minutes."]}}